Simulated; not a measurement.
{"formula": "MgCdO2", "space_group": "Pmmn", "property": "electric field gradients and quadrupole couplings", "method": {"name": "r²SCAN", "program": "dft", "known_error": "In our tests on 74 crystals, 83 quadrupole couplings of various elements lay typically 10% from the measured ones, and within 25% four times in five, though small ones can be far off."}, "notes": ["The gradients are for atoms at rest. Vzz is the tensor's principal value of largest size. A coupling is the size of eQVzz/h, for the isotope's tabulated quadrupole moment Q (Stone, IAEA, INDC(NDS)-0833, 2021). A site's number counts its element's sites in the structure's order.", "The remaining notes are on the crystal's structure and ground state.", "The gap of an oxide of Zn, Cd, In or tetravalent Sn in r²SCAN is often half the real one."], "caution": "Some of these results are doubtful; see the notes after them.", "structure": {"origin_choice": 2, "cell": {"a": 3.12, "b": 4.499, "c": 6.416}, "sites": [["Mg", "2a", 0.25, 0.25, 0.115], ["Cd", "2a", 0.25, 0.25, 0.6302], ["O", "2b", 0.25, 0.75, 0.101], ["O", "2b", 0.25, 0.75, 0.6537]], "relaxed_in": "r²SCAN", "starting_structure": "a calculated one from the Open Quantum Materials Database"}, "values": {"sites": {"Mg": {"Vzz_1e21_V_per_m2": 1.19, "asymmetry": 0.59, "Vzz_axis": "along b (towards a neighbouring O)", "isotope": "25Mg", "quadrupole_coupling_size_MHz": 5.73, "highest_NQR_line_MHz": 1.62}, "Cd": {"Vzz_1e21_V_per_m2": 5.22, "asymmetry": 0.87}, "O1": {"Vzz_1e21_V_per_m2": 1.37, "asymmetry": 0.58, "isotope": "17O", "quadrupole_coupling_size_MHz": 0.85, "highest_NQR_line_MHz": 0.241}, "O2": {"Vzz_1e21_V_per_m2": 2.56, "asymmetry": 0.36, "isotope": "17O", "quadrupole_coupling_size_MHz": 1.58, "highest_NQR_line_MHz": 0.463}}}, "ground_state": {"method": "r²SCAN", "program": "dft", "energy_above_hull_meV_per_atom": 69, "magnetic_order": "none"}, "notes_on_the_results": {"notes": ["Where the asymmetry is near 1, Vzz's sign and axis say little.", "The remaining notes are on the crystal's structure and ground state.", "Another structure of this formula, one from OQMD in space group R-3m, lies 10 meV per atom below the crystal."]}, "run_times": {"this_property": ["r²SCAN single point with electric field gradients (8 atoms, 420 k-points): 7 s on 4 vCPUs (AMD EPYC)."]}}